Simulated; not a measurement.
{"formula": "Ca2MgPt3Ge4", "space_group": "P-4m2", "property": "orbital make-up of the electronic states", "method": {"name": "r²SCAN, with Löwdin's projections of the states", "program": "our DFT code", "known_error": "In our tests on 61 crystals, our DFT code and VASP agreed within 0.05 eV on a centre and 1 point on a share nine times in ten, but another choice of orbitals often changes a share by 10 to 60% of itself, and typically moves a centre by 0.1 eV, or by 0.3 for an early metal's d and 0.7 for a metal's p."}, "notes": ["Our DFT code projects the states on free atoms' orbitals, made orthogonal by Löwdin's method, and our own script averages over energy, so counts and shares are approximate.", "A shell's centre is the mean energy of the middle 80% of its filled states, over all its element's atoms, and its marks are the means around their 10% and 90% points. Its count includes its share of the bonds, so a formally empty shell has one too.", "Energies are from the Fermi level, and states are counted down to −12 eV, or −17 for Ge 4s and Ge 4p. A shell may have gaps between its marks, so its centre is a mean and needn't be a level. Weight in a distant band can pull a mark far out, and the centre too.", "Densities of states are of both spins, and are converged to about 5%, except beside narrow peaks and in dips. Those at the Fermi level are averaged over about 0.1 eV, so beside a steep edge they take in its tail.", "The rest of the states lies in shells that aren't named, such as most elements' outer s, or in no orbital, as between the atoms. Most metals' empty p shells aren't projected on, so their neighbours' counts and shares take in part of that weight.", "The empty d shell of Ca is projected on for the shares, and not for the counts.", "The d shell of Ca is wide enough to take in part of the neighbours' states, so its weight at the Fermi level can be too high.", "These states are calculated without spin–orbit coupling, which would split Pt 5d."], "values": {"filled_shells": {"Pt 5d": {"electrons_per_atom": 9.1, "centre_eV": -3.83, "lower_mark_eV": -5.7, "upper_mark_eV": -1.8}, "Ge 4s": {"electrons_per_atom": 1.6, "centre_eV": -8.94, "lower_mark_eV": -11.2, "upper_mark_eV": -2.7}, "Ge 4p": {"electrons_per_atom": 3.2, "centre_eV": -3.33, "lower_mark_eV": -6.5, "upper_mark_eV": -0.5}}, "states_at_the_fermi_level_per_eV_per_atom": 0.45, "mean_states_per_eV_per_atom_in_ranges_from_the_fermi_level": {"−1.5 to 0 eV": 0.48, "−0.3 to 0 eV": 0.46, "0 to 0.3 eV": 0.42, "0 to 1.5 eV": 0.3}, "shares_at_the_fermi_level_percent": {"Ge 4p": 46, "Pt 5d": 24, "Ca 3d": 15, "Ge 4s": 6, "the rest": 10}, "states_at_the_fermi_level_per_eV_per_atom_of_its_element": {"Ca 3d": 0.33, "Pt 5d": 0.35, "Ge 4s": 0.069, "Ge 4p": 0.51}}, "structure": {"cell": {"a": 4.251, "c": 10.649}, "sites": [["Ca", "2g", 0, 0.5, 0.2539], ["Mg", "1a", 0, 0, 0], ["Pt", "1b", 0.5, 0.5, 0], ["Pt", "2g", 0, 0.5, 0.6233], ["Ge", "1c", 0.5, 0.5, 0.5], ["Ge", "1d", 0, 0, 0.5], ["Ge", "2g", 0, 0.5, 0.8546]], "relaxed_in": "r²SCAN", "starting_structure": "a calculated one from the Alexandria database"}, "ground_state": {"method": "r²SCAN", "program": "our DFT code", "energy_above_hull_meV_per_atom": 52, "magnetic_order": "none"}, "notes_on_the_results": {"notes": ["Within 1.5 eV of the Fermi level the density of states, per eV and atom and averaged over about 0.1 eV, is highest (0.52) at −0.55 eV. Within 1.5 eV of the Fermi level it is lowest (0.20) at +1.00 eV."]}, "run_times": {"this_property": ["Our DFT code, r²SCAN single point with density of states, 2 runs (10 atoms, 256 k-points, 1,792-point k-mesh for the density of states): 20 to 31 s each on 16 vCPUs (AMD EPYC).", "Of these, the runs added for the analysis of the shells (methods run: r²SCAN) used 8.3 vCPU-minutes.", "Of these, the runs added for the analysis of the Fermi level (methods run: r²SCAN) used 5.3 vCPU-minutes.", "A calculation may also rest on runs that weren't added for it."]}}